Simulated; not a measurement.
{"formula": "ThRh4B4", "space_group": "P4_2/nmc", "property": "electric field gradients and quadrupole couplings", "method": {"name": "r²SCAN", "program": "dft", "known_error": "In our tests on 74 crystals, 83 quadrupole couplings of various elements lay typically 10% from the measured ones, and within 25% four times in five, though small ones can be far off."}, "notes": ["The gradients are for atoms at rest. Vzz is the tensor's principal value of largest size. A coupling is the size of eQVzz/h, for the isotope's tabulated quadrupole moment Q (Stone, IAEA, INDC(NDS)-0833, 2021).", "Spin–orbit coupling is left out, which can move the gradients at and beside Th. In our tests it moved some heavy elements' by next to nothing, and Bi's in Bi₂Se₃ by over half.", "We haven't compared a gradient at Th with measurement, so the known error doesn't cover it."], "caution": "Some of these results are doubtful; see the notes after them.", "values": {"sites": {"Th": {"Vzz_1e21_V_per_m2": -19.0, "asymmetry": 0.0, "isotope": "229Th", "quadrupole_coupling_size_MHz": 1427, "highest_NQR_line_MHz": 428}, "Rh": {"Vzz_1e21_V_per_m2": -3.55, "asymmetry": 0.18}, "B": {"Vzz_1e21_V_per_m2": -0.41, "asymmetry": 0.24, "Vzz_axis": "at 14° to its shortest bond (to B)", "isotope": "11B", "quadrupole_coupling_size_MHz": 0.403, "highest_NQR_line_MHz": 0.203}}}, "structure": {"origin_choice": 2, "cell": {"a": 5.362, "c": 7.549}, "sites": [["Th", "2a", 0.75, 0.25, 0.75], ["Rh", "8g", 0.25, 0.0008, 0.6054], ["B", "8g", 0.25, 0.0827, 0.9028]], "relaxed_in": "r²SCAN", "starting_structure": "a calculated one from the Materials Project"}, "ground_state": {"method": "r²SCAN", "program": "dft", "energy_above_hull_meV_per_atom": 46, "magnetic_order": "none"}, "notes_on_the_results": {"notes": ["By Löwdin's projections, B's p orbital along the axis of Vzz holds 0.87 electrons, and the two across it 0.83 each on average. These counts move charge from anions to cations, so they compare only between sites with like neighbours, and to about 0.03 electron. In our tests an imbalance of under 0.2 electron followed the gradient poorly.", "At Th and Rh, a coarser mesh of k-points may change the gradient by up to a quarter, or by 0.04 × 10²¹ V/m² where it is small."]}, "run_times": {"this_property": ["r²SCAN single point with electric field gradients (18 atoms, 864 k-points): 11 s on 16 vCPUs (AMD EPYC).", "r²SCAN single point with electric field gradients (18 atoms, 392 k-points): 23 s on 4 vCPUs (AMD EPYC).", "r²SCAN single point (18 atoms, 392 k-points): 32 s on 4 vCPUs (AMD EPYC).", "Together these used 6.6 vCPU-minutes."]}}